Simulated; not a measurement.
{"formula": "MnFe", "space_group": "Imma", "property": "magnetic ground state among collinear orders", "method": {"name": "r²SCAN", "program": "dft", "known_error": "On metals of V to Ni other than oxides and halides in our tests, it told rightly whether a magnet has a net moment or is an antiferromagnet in 82 of 96, made strong magnets' net moments 14% too large on average, and gave moments to 13 of 22 that have no magnetic order. Its competing phases and elements may have used any of our builds. Put on one zero, their energies agreed within 0.13 meV per atom in nine of ten, but about one magnetic run in fifty ended in another state."}, "notes": ["The moments are spins alone, and a site's is that within a sphere whose radius is about 0.4 of its atom's shortest bond.", "r²SCAN puts the magnetic metals Cr, Fe and Co too low in energy beside many of their compounds, so one that has been made can seem unstable, most of all where that element is among its competing phases.", "Plain r²SCAN's moments in the antiferromagnetic metals that we tested were about right where the measured ones are large, but 1 to 2 μB too high where those are about 2 μB or less. Plain r²SCAN also gives moments, small or large, to many metals that have no magnetic order.", "r²SCAN's large moments on Mn made several metals' volumes over 5% too large in our tests."], "caution": "Some of these results are doubtful; see the notes after them.", "structure": {"cell": {"a": 4.107, "b": 4.163, "c": 6.004}, "sites": [["Mn", "4e", 0, 0.25, 0.1141], ["Fe", "4e", 0, 0.25, 0.6293]], "relaxed_in": "r²SCAN", "starting_structure": "a calculated one from the Alexandria database"}, "values": {"magnetic_order": "antiferromagnetic", "kind_of_order_is_decided_in_this_method": true, "net_moment_μB_per_formula_unit": 0.0, "site_moments_μB": {"Mn": [3.41, -3.41], "Fe": [2.83, -2.83]}, "list_of_orders": [{"order": "the ground state's order (spins opposed in half of the Mn–Mn pairs at 2.55 Å, half of the Fe–Mn pairs at 2.55 Å and half of the Fe–Fe pairs at 2.55 Å)", "energy_meV_per_magnetic_atom": -112}, {"order": "spins opposed in all of the Mn–Mn pairs at 2.55 Å, half of the Fe–Mn pairs at 2.55 Å and none of the Fe–Fe pairs at 2.55 Å", "energy_meV_per_magnetic_atom": -96}, {"order": "spins opposed in half of the Mn–Mn pairs at 2.55 Å, 1/4 of the Fe–Mn pairs at 2.55 Å and none of the Fe–Fe pairs at 2.55 Å", "energy_meV_per_magnetic_atom": -95}, {"order": "Fe opposed to Mn (spins opposed in none of the Mn–Mn pairs at 2.55 Å, all of the Fe–Mn pairs at 2.55 Å and none of the Fe–Fe pairs at 2.55 Å)", "energy_meV_per_magnetic_atom": 0}]}, "ground_state": {"method": "r²SCAN", "program": "dft", "energy_above_hull_meV_per_atom": 108}, "notes_on_the_results": {"notes": ["By their coarse meshes of k-points, the list's energies can be several meV off.", "The crystal's relaxation moved far from the starting structure.", "The crystal's relaxation began in space group Pnma with 8 atoms in the primitive cell, and ended within 0.03 Å of the higher symmetry of space group Imma.", "Spins are opposed in all of the Mn–Mn pairs at 2.49 Å and in none of the Fe–Fe pairs at 2.51 Å. The spins form (001) layers 1.5 Å apart, two up and two down.", "This is the lowest state found from 48 collinear starts. The list's distances and energies, per Mn or Fe atom, are from rougher runs with fewer k-points, on the structure relaxed from parallel spins. With the two compared states relaxed and with the full k-points, this state lies 128 meV per Mn or Fe atom below the state that parallel spins led to. Some spins of a parallel start turned over by themselves, so there is no relaxed parallel state to compare with. One of the rougher runs did end with its spins parallel on Mn and Fe with the smaller Fe opposed, at +57 on the list's scale. The list leaves out further states, from −89 up.", "By our own fit to the orders' energies, the couplings compete. So a non-collinear order, which this search leaves out, may be lower."]}}